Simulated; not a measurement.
{"formula": "Ba3Sr5Cu6Co2O24", "space_group": "Cm", "property": "orbital make-up of the electronic states", "method": {"name": "r²SCAN, with Löwdin's projections of the states", "program": "our DFT code", "known_error": "In our tests on 61 crystals, our DFT code and VASP agreed within 0.05 eV on a centre and 1 point on a share nine times in ten, but another choice of orbitals often changes a share by 10 to 60% of itself, and typically moves a centre by 0.1 eV, or by 0.3 for an early metal's d and 0.7 for a metal's p."}, "notes": ["Our DFT code projects the states on free atoms' orbitals, made orthogonal by Löwdin's method, and our own script averages over energy, so counts and shares are approximate.", "A shell's centre is the mean energy of the middle 80% of its filled states, over all its element's atoms, and its marks are the means around their 10% and 90% points. Its count includes its share of the bonds, so a formally empty shell has one too.", "What a shell has below the lowest energy that is counted, as in the 2s bands of N, O and F, is left out, so its count can be short.", "Energies are from the Fermi level, and states are counted down to −12 eV, or −17 for Ba 5p. A shell may have gaps between its marks, so its centre is a mean and needn't be a level. Weight in a distant band can pull a mark far out, and the centre too.", "Densities of states are of both spins, and are converged to about 5%, except beside narrow peaks and in dips. Those at the Fermi level are averaged over about 0.1 eV, so beside a steep edge they take in its tail.", "The rest of the states lies in shells that aren't named, such as most elements' outer s, or in no orbital, as between the atoms. Most metals' empty p shells aren't projected on, so their neighbours' counts and shares take in part of that weight.", "The empty d shells of Ba and Sr are projected on for the shares, and not for the counts.", "The d shells of Ba and Sr are wide enough to take in part of the neighbours' states, so their weight at the Fermi level can be too high.", "These states are calculated without spin–orbit coupling, which would split Ba 5p.", "The remaining notes are on the crystal's structure and ground state.", "Without a U, r²SCAN can turn an insulating oxide or halide with moments into a metal.", "r²SCAN can give a metal moments that are too large, or that the real one lacks, and can choose the wrong order."], "caution": "The crystal's structure or ground state is in some doubt; see the notes after the results.", "values": {"filled_shells": {"Ba 5p": {"electrons_per_atom": 5.9, "centre_eV": -9.91, "lower_mark_eV": -10.2, "upper_mark_eV": -7.8}, "Cu 3d": {"electrons_per_atom": 8.9, "centre_eV": -3.32, "lower_mark_eV": -5.0, "upper_mark_eV": -1.0}, "Co 3d": {"electrons_per_atom": 6.8, "centre_eV": -4.49, "lower_mark_eV": -6.3, "upper_mark_eV": -1.4}, "O 2p": {"electrons_per_atom": 5.0, "centre_eV": -2.29, "lower_mark_eV": -5.4, "upper_mark_eV": -0.5}}, "states_at_the_fermi_level_per_eV_per_atom": 0.36, "mean_states_per_eV_per_atom_in_ranges_from_the_fermi_level": {"−1.5 to 0 eV": 1.19, "−0.3 to 0 eV": 0.56, "0 to 0.3 eV": 0.33, "0 to 1.5 eV": 0.32}, "shares_at_the_fermi_level_percent": {"O 2p": 77, "Cu 3d": 14, "Co 3d": 6, "Sr 4d": 1, "the rest": 3}, "states_at_the_fermi_level_per_eV_per_atom_of_its_element": {"Ba 5d": 0.023, "Sr 4d": 0.021, "Cu 3d": 0.33, "Co 3d": 0.4, "O 2p": 0.46}}, "structure": {"cell": {"a": 15.457, "b": 15.516, "c": 11.003, "beta": 134.5}, "sites": [["Ba", "2a", 0, 0, 0], ["Ba", "2a", 0.4952, 0, 0.9856], ["Ba", "4b", 0.2448, 0.2519, 0.9911], ["Ba", "4b", 0.4956, 0.2512, 0.9916], ["Sr", "2a", 0.2399, 0, 0.9931], ["Sr", "2a", 0.2466, 0, 0.4816], ["Sr", "2a", 0.4851, 0, 0.4831], ["Sr", "2a", 0.748, 0, 0.4839], ["Sr", "2a", 0.7524, 0, 0.0043], ["Sr", "2a", 0.9843, 0, 0.4821], ["Sr", "4b", 0.2462, 0.2508, 0.4844], ["Sr", "4b", 0.486, 0.2502, 0.4823], ["Cu", "4b", 0.2443, 0.3754, 0.2407], ["Cu", "4b", 0.2461, 0.1254, 0.2411], ["Cu", "4b", 0.4935, 0.1244, 0.7375], ["Cu", "4b", 0.4946, 0.3754, 0.7377], ["Cu", "4b", 0.4977, 0.1222, 0.2472], ["Cu", "4b", 0.4988, 0.3749, 0.2491], ["Co", "4b", 0.2337, 0.3786, 0.7187], ["Co", "4b", 0.2353, 0.1176, 0.724], ["O", "2a", 0.005, 0, 0.2636], ["O", "2a", 0.2255, 0, 0.7034], ["O", "2a", 0.2506, 0, 0.2465], ["O", "2a", 0.48, 0, 0.2208], ["O", "2a", 0.4815, 0, 0.7234], ["O", "2a", 0.7487, 0, 0.2446], ["O", "2a", 0.7511, 0, 0.7503], ["O", "2a", 0.9999, 0, 0.7337], ["O", "4b", 0.0004, 0.2579, 0.2529], ["O", "4b", 0.1124, 0.1301, 0.7174], ["O", "4b", 0.1186, 0.3777, 0.244], ["O", "4b", 0.1197, 0.3874, 0.4937], ["O", "4b", 0.1207, 0.378, 0.9868], ["O", "4b", 0.1218, 0.1232, 0.988], ["O", "4b", 0.1221, 0.1335, 0.4963], ["O", "4b", 0.1302, 0.1262, 0.2578], ["O", "4b", 0.1308, 0.3877, 0.7466], ["O", "4b", 0.2382, 0.2669, 0.7305], ["O", "4b", 0.2494, 0.2505, 0.2492], ["O", "4b", 0.3437, 0.1211, 0.9451], ["O", "4b", 0.3533, 0.1303, 0.721], ["O", "4b", 0.3619, 0.3819, 0.7372], ["O", "4b", 0.3649, 0.3759, 0.4895], ["O", "4b", 0.37, 0.1208, 0.2368], ["O", "4b", 0.3759, 0.1254, 0.491], ["O", "4b", 0.3757, 0.3758, 0.2548], ["O", "4b", 0.3805, 0.3784, 0.0169], ["O", "4b", 0.4889, 0.249, 0.7276]], "relaxed_in": "r²SCAN", "starting_structure": "a calculated one from the Materials Project"}, "ground_state": {"method": "r²SCAN", "program": "our DFT code", "energy_above_hull_meV_per_atom": 142, "magnetic_order": "ferrimagnetic"}, "notes_on_the_results": {"notes": ["Within 1.5 eV of the Fermi level the density of states, per eV and atom and averaged over about 0.1 eV, is highest (1.65) at −1.10 eV. It stays above half of that from −1.88 to −0.28 eV, which reaches beyond those 1.5 eV. Within 1.5 eV of the Fermi level it is lowest (0.17) at the upper end of that range.", "The remaining notes are on the crystal's structure and ground state.", "The crystal's relaxation began in space group Pm with 40 atoms in the primitive cell, and didn't keep that symmetry.", "Against the structure on which the magnetic orders were first compared, the lowest one's relaxation strains the crystal by up to 1.4% and shifts atoms by up to 0.32 Å."]}, "run_times": {"this_property": ["Our DFT code, r²SCAN single point with density of states, 2 runs (80 atoms, 80 k-points, 576-point k-mesh for the density of states, spin-polarised): 2.5 to 3.6 h each on 16 vCPUs (Intel Xeon).", "Of these, the runs added for the analysis of the shells (methods run: r²SCAN) used 57 vCPU-hours.", "Of these, the runs added for the analysis of the Fermi level (methods run: r²SCAN) used 40 vCPU-hours.", "A calculation may also rest on runs that weren't added for it."]}}